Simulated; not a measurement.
{"material": "amorphous SiO₂/largely crystalline HfO₂ with an oxide layer of 75% Sr and 25% Eu", "family": "dipole layers between amorphous silica and largely crystalline hafnia", "design": {"dopant": "Eu", "codopant": "Sr", "share": 75}, "added_cations_1e14_per_cm2": {"Eu": 1.81, "Sr": 5.44}, "method": "Learned potentials made this structure. NEP89 quenched the two films, and PET-MAD relaxed them, and then, with every mass set to 25 u, melted the middle of the stack at 5000 K, held it at 3200 K for 4.5 ps, cooled it to 1400 K in 9 ps and then to 100 K, and relaxed it. r²SCAN in VASP at 420 eV (PAW, Γ point, dipole correction) then relaxed it for up to 12 steps, towards 0.12 eV/Å. Atoms tagged 0 stayed where the potentials put them, and those tagged 2 moved as one body. A threshold shift is the vacuum step of a blank, which is the same stack with a layer of HfO₂, less this stack's. The learned potential is poor for open 4f shells, so it melted Y in place of Eu, and only the DFT relaxation tells the two apart. There Eu is trivalent, with its 4f electrons held in the core, so their levels are left out of the gap. Our DFT code has no PAW file of Eu, Gd or Yb with 4f in the core, so VASP calculated these cells. The undoped ones are our DFT code's.", "check_against_measurements": "This method missed its check: for six elements, differences between mean shifts were 0.32 V off, where 0.25 was allowed and predicting no change gives 0.44. That supports a large change's direction, and not its size. The other quantities are unchecked. No measured shift was compared for Eu. Measured with Sr alone, in other stacks: the most negative of five caps of unknown dose (Kirsch et al., Applied Physics Letters, 2008), whose shifts were 0.25 to 0.6 V in size (Sivasubramani et al., VLSI Symposium 2007).", "limits": "There is no silicon channel, gate metal or fixed charge, and the layer was put at the interface by hand. The potentials have no explicit long-range electrostatics. PET-MAD's energies favour large dipoles more than r²SCAN's do, so it probably exaggerates differences between layers. The slab's free faces can set its gap. The melt's height is fixed by an assumed volume for each oxide, which the added thickness mostly repeats.", "note": "This is one small glass. Its step scatters from glass to glass by 0.6 to 1.2 V, depending on the layer, so only the mean of many is a prediction. A state's shares are of its weight inside VASP's PAW spheres, and another division would give other shares.", "zero_of_the_shifts": "The blank only adds HfO₂ to HfO₂, which should shift nothing, yet its vacuum step lies 0.26 ± 0.05 V from that of the stack with no layer, for an unknown cause. So the zero of these shifts is unsure by about that much, and those from the blank were mostly more negative than the measured ones.", "threshold_shift_of_all_cells_V": {"mean": -1.008, "standard_error": 0.083, "cells": 128, "mean_from_the_stack_with_no_layer": -0.743}, "r2SCAN": {"vacuum_step_hafnia_less_silica_eV": -1.144, "slab_gap_eV": 3.847, "highest_filled_state_shares": {"Si": 0.01, "O": 0.98, "Hf": 0.0, "Eu": 0.01, "Sr": 0.01}, "lowest_empty_state_shares": {"Si": 0.0, "O": 0.11, "Hf": 0.88, "Eu": 0.0, "Sr": 0.0}, "threshold_shift_V": -0.229, "largest_force_left_eV_per_angstrom": 0.11, "dopants": {"Eu": {"effective_coordination_number": 4.52, "oxygen_bond_angstrom": 2.246, "share_of_its_oxygens_on_Si": 0.8, "share_of_its_oxygens_on_Hf": 0.2}, "Sr": {"effective_coordination_number": 5.17, "oxygen_bond_angstrom": 2.504, "share_of_its_oxygens_on_Si": 0.7, "share_of_its_oxygens_on_Hf": 0.5}}, "Si_O_Si_bridges": 39, "oxygens_on_one_Si": 18, "O_O_bonds": 0}, "structure_from_the_learned_potentials": {"cell_angstrom": [10.5, 10.5, 29.0], "elements": "Si Si Si O Si O Si O O O O Si Si Si Si O O Si O Si Si O O Si O Si O O Si O O Si O Si O Si Si O Si Si Si O O O O O O O O Si O O O O Si O O O O O O O O O O O O O O O O O O Hf Hf O O O O O O O O O Hf O O O O O O O O Hf O O O Hf O Hf O O Hf O Hf Hf Hf O O O Hf O O Hf Hf O O Hf O O Hf Hf O O O Hf Hf O O Hf Hf O Hf O O O O Hf Hf O O Hf O O O O O Eu Sr Sr O O Sr Eu Sr Sr O O Sr O O", "tags": "10111100011101110101110110100110100001000111000001010100100100000101011121111211211122212221211122121122112222222211222211212111121121211212122111111111111111111", "positions_angstrom": [[2.934, 7.463, 12.389], [4.583, 10.281, 6.145], [5.631, 6.244, 11.328], [9.996, 9.104, 10.23], [9.09, 7.587, 14.627], [8.234, 3.857, 10.126], [7.96, 3.932, 8.531], [3.571, 0.845, 5.388], [2.392, 4.998, 7.65], [4.954, 3.717, 14.48], [5.866, 6.614, 9.784], [8.609, 6.618, 11.92], [2.43, 1.911, 5.904], [2.735, 2.009, 13.083], [5.292, 3.439, 12.914], [2.893, 0.474, 9.726], [4.439, 0.126, 7.748], [4.465, 3.985, 16.043], [9.932, 1.533, 7.404], [9.528, 3.872, 11.159], [9.129, 10.231, 11.057], [4.525, 7.23, 11.983], [4.771, 2.489, 8.926], [3.135, 10.301, 11.175], [4.284, 0.582, 17.441], [3.667, 1.329, 8.55], [3.08, 6.042, 9.747], [2.744, 3.464, 5.476], [8.448, 7.494, 6.702], [7.6, 10.101, 11.616], [2.453, 8.814, 11.544], [3.612, 7.319, 6.432], [1.817, 3.292, 13.098], [7.721, 10.218, 5.964], [0.664, 5.128, 5.784], [2.115, 6.365, 8.481], [6.062, 6.389, 8.171], [2.218, 0.784, 12.14], [2.249, 4.91, 6.025], [8.604, 1.15, 8.257], [9.87, 1.815, 5.8], [6.576, 2.526, 12.729], [9.317, 7.633, 12.972], [0.441, 4.052, 10.462], [9.361, 3.34, 5.462], [0.924, 1.578, 5.335], [7.606, 2.42, 8.072], [9.434, 7.773, 7.98], [8.337, 8.736, 5.662], [9.945, 7.669, 9.473], [4.711, 6.505, 7.311], [5.254, 4.742, 11.864], [7.852, 10.403, 7.576], [9.905, 0.106, 12.416], [9.651, 4.77, 6.206], [9.295, 4.494, 7.779], [0.759, 6.78, 9.303], [6.132, 10.405, 5.619], [3.072, 6.178, 5.376], [4.045, 2.606, 12.255], [4.128, 8.732, 5.846], [7.008, 7.414, 7.396], [8.808, 6.131, 5.872], [6.715, 4.896, 8.161], [2.352, 7.602, 7.442], [9.207, 5.156, 12.198], [8.712, 0.802, 5.22], [4.672, 10.315, 11.562], [2.51, 1.845, 7.532], [8.878, 0.888, 9.831], [8.837, 6.882, 10.358], [2.038, 6.151, 12.358], [8.581, 1.859, 23.706], [0.719, 8.167, 17.099], [7.952, 10.237, 19.712], [10.231, 8.528, 15.331], [4.582, 2.013, 19.904], [8.551, 3.61, 21.752], [6.985, 6.697, 12.155], [4.695, 5.565, 19.957], [0.896, 8.845, 23.78], [1.826, 6.754, 16.464], [4.431, 5.613, 16.094], [1.507, 8.936, 18.939], [4.705, 5.347, 22.236], [8.584, 8.851, 23.716], [8.548, 0.098, 21.76], [3.002, 1.241, 14.489], [5.825, 3.6, 21.94], [3.335, 1.852, 23.718], [8.554, 7.109, 21.75], [4.055, 7.869, 17.884], [0.581, 7.103, 21.95], [3.384, 9.62, 18.633], [7.834, 0.376, 15.711], [9.439, 0.134, 18.268], [3.336, 8.842, 23.706], [7.295, 7.1, 23.332], [5.109, 8.911, 15.464], [9.961, 5.355, 22.237], [8.94, 3.22, 17.722], [2.004, 0.962, 18.575], [7.289, 3.605, 23.332], [3.302, 7.081, 21.758], [6.744, 9.135, 16.448], [3.619, 7.504, 15.895], [9.961, 8.85, 22.249], [3.295, 0.104, 21.761], [3.296, 3.591, 21.752], [3.334, 5.338, 23.712], [9.962, 1.853, 22.244], [0.894, 1.853, 23.774], [0.892, 5.353, 23.77], [7.292, 0.102, 23.34], [5.509, 7.222, 19.251], [9.659, 7.256, 17.899], [0.573, 3.603, 21.954], [2.046, 0.098, 23.349], [6.146, 8.848, 23.764], [0.574, 0.1, 21.966], [8.652, 3.602, 19.64], [9.221, 1.568, 16.583], [6.14, 5.351, 23.761], [0.576, 1.137, 16.041], [8.582, 5.359, 23.703], [8.802, 6.92, 19.61], [5.706, 1.75, 18.395], [10.074, 1.922, 20.155], [6.626, 7.403, 17.477], [2.044, 7.094, 23.343], [2.529, 1.181, 16.451], [4.603, 8.896, 20.071], [4.704, 1.852, 22.242], [9.701, 9.034, 20.178], [6.142, 1.858, 23.765], [2.384, 9.466, 16.484], [7.386, 1.853, 19.586], [4.712, 8.846, 22.239], [0.486, 0.177, 19.591], [5.82, 0.102, 21.955], [7.648, 8.273, 14.855], [2.045, 3.599, 23.341], [5.827, 7.097, 21.941], [9.917, 5.229, 20.119], [9.116, 6.078, 15.121], [7.246, 8.321, 19.833], [6.608, 10.344, 18.18], [8.345, 1.436, 13.445], [3.029, 3.876, 19.419], [7.534, 5.19, 16.676], [9.454, 2.709, 12.222], [5.62, 3.384, 17.086], [5.949, 8.978, 13.056], [2.427, 4.469, 11.046], [0.051, 4.388, 14.178], [1.166, 9.78, 13.811], [8.993, 2.754, 15.029], [3.117, 3.201, 16.554], [6.214, 1.43, 10.472], [3.027, 7.967, 13.95], [7.546, 5.355, 19.191]]}, "structure_after_r2SCAN": {"cell_angstrom": [10.5, 10.5, 29.0], "elements": "Si Si Si O Si O Si O O O O Si Si Si Si O O Si O Si Si O O Si O Si O O Si O O Si O Si O Si Si O Si Si Si O O O O O O O O Si O O O O Si O O O O O O O O O O O O O O O O O O Hf Hf O O O O O O O O O Hf O O O O O O O O Hf O O O Hf O Hf O O Hf O Hf Hf Hf O O O Hf O O Hf Hf O O Hf O O Hf Hf O O O Hf Hf O O Hf Hf O Hf O O O O Hf Hf O O Hf O O O O O Eu Sr Sr O O Sr Eu Sr Sr O O Sr O O", "tags": "10111100011101110101110110100110100001000111000001010100100100000101011121111211211122212221211122121122112222222211222211212111121121211212122111111111111111111", "positions_angstrom": [[2.991, 7.595, 12.422], [4.583, 10.281, 6.145], [5.68, 6.384, 11.303], [10.034, 9.142, 10.204], [9.226, 7.81, 14.621], [8.242, 3.876, 10.132], [7.96, 3.932, 8.531], [3.571, 0.845, 5.388], [2.392, 4.998, 7.65], [5.079, 4.015, 14.377], [5.907, 6.72, 9.761], [8.633, 6.731, 11.937], [2.43, 1.911, 5.904], [2.826, 2.19, 13.06], [5.397, 3.599, 12.839], [2.888, 0.472, 9.707], [4.439, 0.126, 7.748], [4.591, 4.348, 15.913], [9.932, 1.533, 7.404], [9.53, 3.972, 11.176], [9.208, 10.281, 11.052], [4.56, 7.35, 11.963], [4.771, 2.489, 8.926], [3.179, 10.408, 11.181], [4.31, 1.074, 17.38], [3.667, 1.329, 8.55], [3.135, 6.133, 9.715], [2.744, 3.464, 5.476], [8.448, 7.494, 6.702], [7.685, 10.165, 11.646], [2.483, 8.952, 11.608], [3.612, 7.319, 6.432], [1.882, 3.452, 13.103], [7.721, 10.218, 5.964], [0.664, 5.128, 5.784], [2.115, 6.365, 8.481], [6.062, 6.389, 8.171], [2.315, 0.973, 12.107], [2.249, 4.91, 6.025], [8.604, 1.15, 8.257], [9.87, 1.815, 5.8], [6.631, 2.624, 12.654], [9.344, 7.774, 12.956], [0.421, 4.196, 10.45], [9.361, 3.34, 5.462], [0.924, 1.578, 5.335], [7.606, 2.42, 8.072], [9.434, 7.773, 7.98], [8.337, 8.736, 5.662], [9.967, 7.698, 9.465], [4.711, 6.505, 7.311], [5.368, 4.867, 11.784], [7.852, 10.403, 7.576], [10.025, 0.191, 12.371], [9.651, 4.77, 6.206], [9.295, 4.494, 7.779], [0.77, 6.79, 9.307], [6.132, 10.405, 5.619], [3.072, 6.178, 5.376], [4.119, 2.782, 12.226], [4.128, 8.732, 5.846], [7.008, 7.414, 7.396], [8.808, 6.131, 5.872], [6.715, 4.896, 8.161], [2.352, 7.602, 7.442], [9.166, 5.245, 12.225], [8.712, 0.802, 5.22], [4.72, 10.416, 11.564], [2.51, 1.845, 7.532], [8.896, 0.914, 9.826], [8.856, 6.94, 10.368], [2.088, 6.296, 12.378], [8.617, 2.439, 23.586], [0.828, 8.618, 17.076], [8.015, 10.791, 19.615], [10.374, 8.793, 15.252], [4.635, 2.552, 19.816], [8.586, 4.19, 21.632], [7.009, 6.858, 12.16], [4.735, 6.111, 19.886], [0.932, 9.425, 23.66], [2.008, 7.2, 16.6], [4.617, 5.987, 15.962], [1.557, 9.458, 18.884], [4.741, 5.927, 22.116], [8.62, 9.432, 23.596], [8.584, 0.679, 21.64], [3.115, 1.461, 14.469], [5.861, 4.181, 21.82], [3.371, 2.432, 23.598], [8.589, 7.69, 21.631], [4.141, 8.395, 17.838], [0.616, 7.684, 21.831], [3.421, 10.138, 18.556], [8.046, 0.611, 15.689], [9.513, 0.682, 18.194], [3.372, 9.423, 23.586], [7.33, 7.681, 23.213], [5.226, 9.255, 15.44], [9.996, 5.936, 22.118], [9.042, 3.77, 17.636], [2.037, 1.473, 18.475], [7.325, 4.185, 23.212], [3.337, 7.661, 21.638], [6.872, 9.52, 16.415], [3.775, 7.822, 15.902], [9.997, 9.43, 22.129], [3.331, 0.684, 21.642], [3.332, 4.172, 21.633], [3.37, 5.918, 23.592], [9.997, 2.433, 22.125], [0.93, 2.434, 23.655], [0.927, 5.933, 23.65], [7.328, 0.683, 23.22], [5.549, 7.783, 19.249], [9.687, 7.847, 17.832], [0.609, 4.183, 21.834], [2.081, 0.679, 23.23], [6.181, 9.428, 23.644], [0.61, 0.68, 21.846], [8.704, 4.158, 19.539], [9.235, 2.074, 16.546], [6.176, 5.932, 23.642], [0.608, 1.908, 15.947], [8.617, 5.94, 23.583], [8.784, 7.461, 19.496], [5.747, 2.212, 18.317], [10.128, 2.475, 20.053], [6.715, 7.852, 17.528], [2.08, 7.675, 23.223], [2.542, 1.651, 16.39], [4.655, 9.485, 19.986], [4.74, 2.432, 22.122], [9.748, 9.603, 20.08], [6.178, 2.438, 23.645], [2.325, 9.997, 16.423], [7.446, 2.388, 19.449], [4.748, 9.427, 22.12], [0.537, 0.717, 19.524], [5.856, 0.682, 21.836], [7.762, 8.447, 14.927], [2.081, 4.179, 23.221], [5.862, 7.677, 21.822], [9.939, 5.809, 20.012], [9.342, 6.316, 15.148], [7.29, 8.901, 19.78], [6.687, 10.84, 18.064], [8.387, 1.502, 13.453], [3.063, 4.424, 19.308], [7.561, 5.643, 16.58], [9.558, 2.822, 12.258], [5.728, 3.781, 16.978], [6.025, 9.081, 13.05], [2.449, 4.551, 11.034], [0.068, 4.467, 14.204], [1.33, 10.003, 13.799], [8.728, 3.116, 14.988], [3.206, 3.642, 16.398], [6.267, 1.474, 10.439], [3.146, 8.133, 13.974], [7.585, 5.851, 19.124]]}, "run_times": ["melt and quench of 2 cells with the learned potential PET-MAD, 64 runs (161 atoms): 1,931 to 5,747 s each on 4 vCPUs (AMD EPYC, Intel Xeon).", "r²SCAN relaxation in VASP, 128 runs (161 atoms): 1,063 to 5,224 s each on 16 vCPUs (AMD EPYC, Intel Xeon).", "HSE06 single point in VASP, 4 runs (161 atoms): 1,303 to 2,457 s each on 16 vCPUs (AMD EPYC, Intel Xeon)."]}